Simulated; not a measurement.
{"formula": "Cu2ZnInS4", "space_group": "I-42m", "property": "plasma frequency and Fermi velocity", "method": {"name": "r²SCAN", "program": "The DFT code and BoltzTraP2 26.3.1", "known_error": "In our tests on 28 metals, its plasma frequencies missed the measured ones by 13% in the median and were mostly too high, most of all in the magnets Fe and FeSn, at 1.7 and 2.6 times the measured."}, "notes": ["BoltzTraP2 interpolated the bands from 153 irreducible k-points. The sums over the Fermi surface are at 300 K, without spin–orbit coupling. The plasma frequency is Drude's, unscreened. All electrons are taken to have one mean free path λ, which isn't calculated. Correlations that make electrons heavier are left out."], "values": {"plasma_frequency_eV": 2.75, "rms_fermi_velocity_1e5_m_per_s": 3.24, "resistivity_times_mean_free_path_1e-16_ohm_m2": 22.7, "lowest_plasma_frequency_eV": 2.48, "highest_plasma_frequency_eV": 2.87, "resistivity_times_mean_free_path_along_best_axis_1e-16_ohm_m2": 21.5, "resistivity_times_mean_free_path_along_worst_axis_1e-16_ohm_m2": 25.5}, "structure": {"cell": {"a": 5.393, "c": 10.884}, "sites": [["Cu", "4d", 0, 0.5, 0.25], ["Zn", "2a", 0, 0, 0], ["In", "2b", 0, 0, 0.5], ["S", "8i", 0.2381, 0.2381, 0.1339]], "relaxed_in": "r²SCAN", "starting_structure": "a calculated one from the Alexandria database"}, "ground_state": {"method": "r²SCAN", "program": "dft", "energy_above_hull_meV_per_atom": 19, "magnetic_order": "none"}, "notes_on_the_results": {"notes": ["The plasma frequency is 2.87 eV in the ab plane and 2.48 along c, with a root mean square of 2.75. On their own k-mesh, these sums have 0.54 states per eV and atom at the Fermi level.", "The resistivity times λ is 21.5 × 10⁻¹⁶ Ω m² in the ab plane and 25.5 along c, with a harmonic mean of 22.7."]}, "run_times": {"this_property": ["r²SCAN single point with band energies, 2 runs (8 atoms, 288 k-points): 19 s (bands at 50 k-points) and 30 s (bands at 153 k-points) on 4 vCPUs (AMD EPYC).", "r²SCAN single point with band energies (8 atoms, 288 k-points, bands at 320 k-points): 18 s on 16 vCPUs (AMD EPYC).", "BoltzTraP2, band interpolation and Boltzmann transport, 2 runs (8 atoms, 3 bands): 2 s (50 irreducible k-points) and 2 s (153 irreducible k-points) on 4 vCPUs (Intel Xeon).", "Together these used 8.3 vCPU-minutes."]}}